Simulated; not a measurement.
{"formula": "BaCu13", "space_group": "Fm-3c", "property": "phonon-limited electrical resistivity", "method": {"name": "Harmonic phonons and their coupling to the electrons by linear response in r²SCAN, without spin–orbit coupling, and then the Boltzmann equation, whose result our own script scales to the converged plasma energy", "program": "dft", "known_error": "In our tests it gave 0.35 to 1.6 times the measured resistivities of 37 compounds, and typically 0.85 times."}, "notes": ["The mesh of phonons stands for a supercell 12 Å wide. The electrons' smearing of 0.4 eV, with which the phonons were calculated, can hide a weak charge-density wave. For the sums over the Fermi surface, the phonons and their coupling were interpolated onto a much denser mesh."], "caution": "Some of these results are doubtful; see the notes after them.", "values": {"resistivity_300K_microohm_cm": 7.2, "resistivity_rise_300K_percent_per_K": 0.36, "resistivity_77K_microohm_cm": 1.2, "resistivity_of_8nm_wire_along_best_of_three_axes_300K_microohm_cm": null, "current_weighted_mean_free_path_300K_nm": 19, "drude_lifetime_300K_fs": 25, "electronic_thermal_conductivity_by_wiedemann_franz_300K_W_per_m_K": 100, "plasma_energy_eV": 5.3, "root_mean_square_fermi_speed_1e6_m_per_s": 0.64, "states_of_both_spins_at_fermi_level_per_eV_per_atom": 0.36, "electron_phonon_coupling_lambda": null, "transport_electron_phonon_coupling": 0.19, "phonon_energy_below_which_half_of_the_transport_coupling_lies_meV": 17, "phonon_energy_below_which_half_of_the_resistivity_at_77K_lies_meV": 14}, "structure": {"cell": {"a": 11.605}, "sites": [["Ba", "8a", 0.25, 0.25, 0.25], ["Cu", "8b", 0, 0, 0], ["Cu", "96i", 0, 0.1142, 0.1792]], "relaxed_in": "r²SCAN", "starting_structure": "a calculated one from the Materials Project"}, "ground_state": {"method": "r²SCAN", "program": "dft", "energy_above_hull_meV_per_atom": 0, "magnetic_order": "none"}, "notes_on_the_results": {"notes": ["The density of states is averaged over much less than 0.1 eV, and a mean over that range differs from it.", "In μΩ cm, the resistivity is 1207 times the transport coupling, λ_tr, over the square of the plasma energy in eV, times 0.96 for how fully 300 K excites the phonons, and times 0.89 for the rest: the current favours the states that scatter least, and the bands change within kT of the Fermi level. The rise with temperature and the value at 77 K are by Ziman's formula, which at 77 K lay 10 to 80% above the full Boltzmann equation in our tests.", "A square wire 8 nm wide along an edge of the cubic cell would have 21.0 μΩ cm, if its walls scatter every electron diffusely. That isn't converged, so it isn't among the values.", "The mean free path isn't scaled to the converged plasma energy, and its convergence with the mesh for the Fermi surface wasn't checked. With an eighth of the points on the mesh for the Fermi surface, the resistivity comes out 35% higher, and the wire's differs by 31%. That is usually mostly the coarser mesh's own error, and no error bar. The density of states on the mesh for the Fermi surface is 5% above the converged one, so λ is probably about as much too high. The figure that is given for the states at the Fermi level is the converged one, and not the mesh's. The phonons' own mesh wasn't refined. At q = (0.5, 0.5, 0.5) in the reciprocal axes of the cell that is given, where a distortion would double the primitive cell, the phonons are merely interpolated, so an instability there could be missed.", "λ comes out at 0.18, but isn't among the values, since it isn't shown to be converged with the meshes.", "The calculation of its superconductivity also tried meshes that this one didn't, and came to λ = 0.19."]}, "run_times": {"this_property": ["r²SCAN single point, 2 runs (28 atoms): 11 s (3×3×3 k-mesh) and 31 s (6×6×6 k-mesh) on 4 vCPUs (AMD EPYC).", "r²SCAN relaxation (28 atoms, 5×5×5 k-mesh, 2 steps): 10 s on 16 vCPUs (AMD EPYC).", "r²SCAN DFPT electron–phonon coupling with its ground state, Boltzmann resistivity and Eliashberg equations (28 atoms, 108 k-points, 4-point q-mesh, 2,048-point fine k- and q-mesh): 13 h on 60 vCPUs (AMD EPYC).", "Together these used 765 vCPU-hours."]}}